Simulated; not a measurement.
{"formula": "SrCd2Ge2", "space_group": "I4/mmm", "property": "plasma frequency and Fermi velocity", "method": {"name": "r²SCAN", "program": "The DFT code and BoltzTraP2 26.3.1", "known_error": "In our tests on 28 metals, its plasma frequencies missed the measured ones by 13% in the median and were mostly too high, most of all in the magnets Fe and FeSn, at 1.7 and 2.6 times the measured."}, "notes": ["BoltzTraP2 interpolated the bands from 990 irreducible k-points. The sums over the Fermi surface are at 300 K, without spin–orbit coupling. The plasma frequency is Drude's, unscreened. All electrons are taken to have one mean free path λ, which isn't calculated. Correlations that make electrons heavier are left out."], "values": {"plasma_frequency_eV": 3.83, "rms_fermi_velocity_1e5_m_per_s": 5.63, "resistivity_times_mean_free_path_1e-16_ohm_m2": 21.3, "lowest_plasma_frequency_eV": 3.62, "highest_plasma_frequency_eV": 4.23, "resistivity_times_mean_free_path_along_best_axis_1e-16_ohm_m2": 15.2, "resistivity_times_mean_free_path_along_worst_axis_1e-16_ohm_m2": 26.7}, "structure": {"cell": {"a": 4.535, "c": 11.641}, "sites": [["Sr", "2a", 0, 0, 0], ["Cd", "4d", 0, 0.5, 0.25], ["Ge", "4e", 0, 0, 0.3913]], "relaxed_in": "r²SCAN", "starting_structure": "a measured one from the Crystallography Open Database"}, "ground_state": {"method": "r²SCAN", "program": "dft", "energy_above_hull_meV_per_atom": 16, "magnetic_order": "none"}, "notes_on_the_results": {"notes": ["The plasma frequency is 3.62 eV in the ab plane and 4.23 along c, with a root mean square of 3.83. On their own k-mesh, these sums have 0.43 states per eV and atom at the Fermi level.", "The resistivity times λ is 26.7 × 10⁻¹⁶ Ω m² in the ab plane and 15.2 along c, with a harmonic mean of 21.3."]}, "run_times": {"this_property": ["r²SCAN single point with band energies, 5 runs (5 atoms, 400 k-points): from 13 s (bands at 66 k-points) to 27 s (bands at 320 k-points) on 4 vCPUs (AMD EPYC), summing to 1.8 min.", "r²SCAN single point with band energies, 2 runs (5 atoms, 400 k-points): 8 s (bands at 399 k-points) and 16 s (bands at 990 k-points) on 16 vCPUs (AMD EPYC).", "BoltzTraP2, band interpolation and Boltzmann transport, 4 runs (5 atoms, 3 bands): from 8 s (66 irreducible k-points) to 12 s (990 irreducible k-points) on 4 vCPUs (Intel Xeon), summing to 40 s.", "Together these used 16 vCPU-minutes."]}}